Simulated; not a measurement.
{"formula": "ScAuGa", "space_group": "Pnma", "property": "Mössbauer parameters", "of": {"nucleus": "197Au"}, "method": {"name": "r²SCAN", "program": "dft", "known_error": "Those of linear gold(I) were 11 to 38% too small, and those of square-planar gold(III) up to 1.9 mm/s off, most of all where the measured one is near zero."}, "notes": ["Spin–orbit coupling is left out, which can move the gradients at and beside Au. In our tests it moved some heavy elements' by next to nothing, and Bi's in Bi₂Se₃ by over half.", "The line was fitted to shifts from −1.47 to +2.45 mm/s, so one outside that range may be further off."], "values": {"sites": {"Au": {"isomer_shift_mm_per_s": null, "quadrupole_splitting_mm_per_s": 2.07, "Vzz_1e21_V_per_m2": 19.5, "asymmetry": 0.02, "Vzz_axis": "towards a neighbouring Ga"}}}, "structure": {"cell": {"a": 6.666, "b": 4.358, "c": 7.557}, "sites": [["Sc", "4c", 0.0021, 0.25, 0.2178], ["Au", "4c", 0.283, 0.25, 0.9161], ["Ga", "4c", 0.2033, 0.25, 0.5865]], "relaxed_in": "r²SCAN", "starting_structure": "a calculated one from the Alexandria database"}, "ground_state": {"method": "r²SCAN", "program": "dft", "energy_above_hull_meV_per_atom": 0, "magnetic_order": "none"}, "notes_on_the_results": {"notes": ["The parameters are for atoms at rest. Velocities are for the γ ray of 77.3 keV. The splitting has the sign of eQVzz, for the ground level's tabulated quadrupole moment Q of +547 mb (Stone, IAEA, INDC(NDS)-0833, 2021).", "At Au the isomer shift comes out as +4.56 mm/s.", "By Löwdin's projections in the DFT code, Au's d orbitals hold 9.52 electrons, and dxy + dx²−y² − (dxz + dyz)/2 − dz² is −0.05, with z along the axis of Vzz. These counts move charge from anions to cations, so they compare only between sites with like neighbours, and to about 0.03 electron. A positive imbalance makes Vzz more positive, but uneven p orbitals, which aren't counted, often outweigh it.", "The isomer shift is against a source in Pt, from the density at the nucleus by a straight line that is fitted to the measured shifts of 12 sites. It misses those by nearly a fifth of their range, so the shift isn't given as a value."]}, "run_times": {"this_property": ["r²SCAN single point with electric field gradients (12 atoms, 840 k-points): 60 s on 4 vCPUs (Intel Xeon).", "r²SCAN single point with electric field gradients on a coarser k-mesh as a check (12 atoms, 400 k-points): 21 s on 4 vCPUs (Intel Xeon).", "r²SCAN single point (12 atoms, 400 k-points): 73 s on 4 vCPUs (Intel Xeon).", "Together these used 10 vCPU-minutes."]}}